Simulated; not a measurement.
{"formula": "K2MgPuS4", "space_group": "P2/m", "property": "Bader charges", "method": {"name": "r²SCAN, with Bader's analysis of the density", "program": "our DFT code", "known_error": "In our tests on over 100 crystals, our DFT code's and VASP's mean charges of an element differed by 0.01 e in the median, and by about 0.3 e at most, in perchlorates, where our DFT code's match a calculation with all the electrons."}, "notes": ["Sites are numbered by element in the order of the structure's list, and are given only where an element's atoms differ by 0.05 e or more.", "A Bader charge is not an oxidation state: in a salt it's usually smaller, and in an alloy it also counts how the atoms share the space.", "Our own script averages the atoms' charges, and gives any maximum of the density on a bond between two like atoms of a non-metal or metalloid to those atoms.", "The values leave out spin–orbit coupling.", "The remaining notes are on the crystal's structure and ground state.", "A partly filled 5f shell has several states in r²SCAN, and a calculation can end in one that is up to 0.1 eV per atom above the lowest, with another gap and another ranking of the magnetic orders.", "r²SCAN puts the filled 5f levels of plutonium too high and the empty ones too low, so the real gap may be much wider than r²SCAN's.", "r²SCAN can choose the wrong magnetic order, or give one to a crystal that really has none."], "caution": "The crystal's structure or ground state is in some doubt; see the notes after the results.", "structure": {"cell": {"a": 6.736, "b": 4.037, "c": 7.64, "beta": 107.69}, "sites": [["K", "1a", 0, 0, 0], ["K", "1e", 0.5, 0.5, 0], ["Mg", "1f", 0, 0.5, 0.5], ["Pu", "1g", 0.5, 0, 0.5], ["S", "2m", 0.2327, 0, 0.6953], ["S", "2n", 0.2642, 0.5, 0.3008]], "relaxed_in": "r²SCAN", "starting_structure": "a calculated one from the Alexandria database"}, "values": {"mean_charges_e": {"K": 0.8, "Mg": 1.71, "Pu": 1.98, "S": -1.33}, "charges_of_unlike_sites_e": {"S1": -1.36, "S2": -1.29}, "mean_basin_volumes_Å3": {"K": 20.9, "Mg": 6.2, "Pu": 18.8, "S": 32.8}}, "ground_state": {"method": "r²SCAN", "program": "our DFT code", "energy_above_hull_meV_per_atom": 27, "magnetic_order": "ferromagnetic", "kind_of_order_is_decided_in_this_method": false}, "notes_on_the_results": {"notes": ["The remaining notes are on the crystal's structure and ground state.", "The ground state's moments on plutonium are the spins alone, without the orbital moments that spin–orbit coupling brings. The real moments on plutonium, and their order, may be quite different, or they may vanish.", "The magnetic order is undecided, since the lowest states are too close to rank with confidence."]}, "run_times": {"this_property": ["Our DFT code, r²SCAN single point with Bader charges (8 atoms, 200 k-points, spin-polarised): 19 s on 16 vCPUs (Intel Xeon)."]}}